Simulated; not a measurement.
{"formula": "Sr2ZnAl", "space_group": "P2_1/m", "property": "plasma frequency and Fermi velocity", "method": {"name": "r²SCAN", "program": "The DFT code and BoltzTraP2 26.3.1", "known_error": "In our tests on 28 metals, its plasma frequencies missed the measured ones by 13% in the median and were mostly too high, most of all in the magnets Fe and FeSn, at 1.7 and 2.6 times the measured."}, "notes": ["BoltzTraP2 interpolated the bands from 608 irreducible k-points. The sums over the Fermi surface are at 300 K, without spin–orbit coupling. The plasma frequency is Drude's, unscreened. All electrons are taken to have one mean free path λ, which isn't calculated. Correlations that make electrons heavier are left out.", "These are the figures of the magnetic order that is given, and can change much with that order."], "caution": "The crystal's structure or ground state is in some doubt; see the notes after the results.", "values": {"plasma_frequency_eV": 3.09, "rms_fermi_velocity_1e5_m_per_s": 4.73, "resistivity_times_mean_free_path_1e-16_ohm_m2": 25.6, "lowest_plasma_frequency_eV": 1.98, "highest_plasma_frequency_eV": 4.18, "resistivity_times_mean_free_path_along_best_axis_1e-16_ohm_m2": 14.3, "resistivity_times_mean_free_path_along_worst_axis_1e-16_ohm_m2": 60.5, "spin_polarisation_of_current_percent": 23}, "structure": {"cell": {"a": 6.098, "b": 4.638, "c": 9.37, "beta": 101.92}, "sites": [["Sr", "2e", 0.2211, 0.25, 0.4334], ["Sr", "2e", 0.7157, 0.25, 0.9213], ["Zn", "2e", 0.1797, 0.25, 0.7762], ["Al", "2e", 0.6793, 0.25, 0.272]], "relaxed_in": "r²SCAN", "starting_structure": "a calculated one from the Alexandria database"}, "ground_state": {"method": "r²SCAN", "program": "dft", "energy_above_hull_meV_per_atom": 25, "magnetic_order": "ferromagnetic"}, "notes_on_the_results": {"notes": ["The plasma frequency is 4.18 eV along b, 2.69 at 4° from [101] and 1.98 at 21° from a, with a root mean square of 3.09.", "The resistivity times λ is 14.3 × 10⁻¹⁶ Ω m² along b, 32.7 at 4° from [101] and 60.5 at 21° from a, with a harmonic mean of 25.6.", "The mean plasma frequency is 2.42 eV for the majority spin and 1.92 eV for the minority spin, which add in squares. In these sums the two spins have 0.32 and 0.21 states per eV and atom, with root-mean-square velocities of 4.75 and 4.70 × 10⁵ m/s. With one relaxation time, the current's spin polarisation is 23%, in favour of the majority spin.", "The remaining notes are on the crystal's structure and ground state.", "Another structure of this formula, one from Alexandria in space group R3m, lies 14 meV per atom below the crystal.", "DFT often gives a metal weak moments that the real one lacks, so this one's may not be real."]}, "run_times": {"this_property": ["r²SCAN single point with band energies, 5 runs (8 atoms, 336 k-points, spin-polarised): from 32 s (bands at 87 k-points) to 41 s (bands at 320 k-points) on 16 vCPUs (Intel Xeon), summing to 3.1 min.", "BoltzTraP2, band interpolation and Boltzmann transport, 3 runs (8 atoms, 12 bands): from 4 s (87 irreducible k-points) to 7 s (608 irreducible k-points) on 4 vCPUs (AMD EPYC), summing to 16 s.", "Together these used 51 vCPU-minutes."]}}